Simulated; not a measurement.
{"formula": "NaLiCrCl6", "space_group": "P312", "property": "plasma frequency and Fermi velocity", "method": {"name": "r²SCAN+U (U = 1 eV on Cr)", "program": "The DFT code and BoltzTraP2 26.3.1", "known_error": "In our tests on 28 metals, its plasma frequencies missed the measured ones by 13% in the median and were mostly too high, most of all in the magnets Fe and FeSn, at 1.7 and 2.6 times the measured."}, "notes": ["BoltzTraP2 interpolated the bands from 376 irreducible k-points. The sums over the Fermi surface are at 300 K, without spin–orbit coupling. The plasma frequency is Drude's, unscreened. All electrons are taken to have one mean free path λ, which isn't calculated. Correlations that make electrons heavier are left out.", "These figures depend on the U, and this method can leave a real Mott insulator metallic.", "These are the figures of the magnetic order that is given, and can change much with that order.", "The remaining notes are on the crystal's structure and ground state.", "r²SCAN+U can choose the wrong magnetic order, or give one to a crystal that really has none."], "caution": "The crystal's structure or ground state is in some doubt; see the notes after the results.", "values": {"plasma_frequency_eV": 0.92, "rms_fermi_velocity_1e5_m_per_s": 1.09, "resistivity_times_mean_free_path_1e-16_ohm_m2": 68.9, "lowest_plasma_frequency_eV": 0.67, "highest_plasma_frequency_eV": 1.28, "resistivity_times_mean_free_path_along_best_axis_1e-16_ohm_m2": 42.1, "resistivity_times_mean_free_path_along_worst_axis_1e-16_ohm_m2": 101, "spin_polarisation_of_current_percent": 100}, "structure": {"cell": {"a": 6.316, "c": 5.776}, "sites": [["Na", "1a", 0, 0, 0], ["Li", "1d", "1/3", "2/3", 0.5], ["Cr", "1f", "2/3", "1/3", 0.5], ["Cl", "6l", 0.3726, 0.0224, 0.7299]], "relaxed_in": "r²SCAN+U (U = 1 eV on Cr)", "starting_structure": "a calculated one from the Alexandria database"}, "ground_state": {"method": "r²SCAN+U", "program": "dft", "energy_above_hull_meV_per_atom": 88, "magnetic_order": "ferromagnetic"}, "notes_on_the_results": {"notes": ["The plasma frequency is 0.67 eV in the ab plane and 1.28 along c, with a root mean square of 0.92.", "The resistivity times λ is 101 × 10⁻¹⁶ Ω m² in the ab plane and 42.1 along c, with a harmonic mean of 68.9.", "The mean plasma frequency is 0.92 eV for the majority spin and 0.00 eV for the minority spin, which add in squares. In these sums the two spins have 0.60 and 0.00 states per eV and atom. With one relaxation time, the current's spin polarisation is 100%, in favour of the majority spin.", "The remaining notes are on the crystal's structure and ground state.", "The crystal comes out as a metal with its U, which suits insulators: a U favours moments, and an order of charges or orbitals that would open a gap can be missed."]}, "run_times": {"this_property": ["r²SCAN+U single point with band energies, 5 runs (9 atoms, 576 k-points, spin-polarised): from 23 s (bands at 138 k-points) to 52 s (bands at 320 k-points) on 16 vCPUs (Intel Xeon), summing to 3.0 min.", "BoltzTraP2, band interpolation and Boltzmann transport, 3 runs (9 atoms, 8 bands): from 5 s (65 irreducible k-points) to 7 s (376 irreducible k-points) on 4 vCPUs (AMD EPYC), summing to 17 s.", "Together these used 48 vCPU-minutes."]}}